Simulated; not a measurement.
{"material": "amorphous Si₀.₇Zr₀.₃O₂ on monolayer WS₂", "family": "amorphous insulators on monolayer channels", "design": {"channel": "WS2", "host": "Si", "guest": "Zr", "share": 0.3, "nitrogen": 0}, "what": "one periodic stack of amorphous Si₀.₇Zr₀.₃O₂ and monolayer WS₂, with two interfaces", "formula": "W12Zr12H8O84S24Si28", "method": "A stack is periodic, with one perfect trigonal prismatic sheet of 12 formula units between the two faces of a film of the insulator. The film was melted and quenched alone by the learned potential PET-MAD, with every mass set to 25 u, and four hydrogens on each face, which extra anions balance (two H₂O in an oxide). Restraints kept it within 21 Å, the anions apart, and each hydrogen on an anion near its face. That potential, with D3's dispersion, laid the sheet on the film and set the stack's height. Then r²SCAN+rVV10 relaxed its atoms for up to about eight steps at Γ, and r²SCAN at one other k-point lined up the sheet and the film's middle by the potentials at their atoms. The insulator's edges are medians over 6 cells of the glass alone, which PET-MAD quenched and r²SCAN relaxed. They are from PBE0 with 1/ε∞ of exact exchange, in one snapshot of PET-MAD's zero-point and 300 K vibrations. The sheet is cut from the 2H crystal, as r²SCAN+rVV10 relaxes that. Its edges are the free sheet's in HSE06, each moved as spin–orbit coupling moves r²SCAN's. The code is our DFT code, but for the crystal, the spin–orbit shifts and the glass's ε∞, which are VASP's.", "check_against_measurements": {"summary": "This method failed its check, against 20 barriers for holes by photoemission on MoS₂ and WS₂ of one or more layers. A change of insulator was 1.31 eV off (root mean square), where 0.5 was allowed and predicting no change gives 1.28. The values were 1.0 eV off, and the worst, one each of TiO₂ and ZnO, 2.5 eV. Three changes of channel on silica were 0.95 eV off, against 0.57. Six conduction edges by internal photoemission were from 0.4 eV too low to 1.4 eV too high. These figures are from before hydrogen was tethered to the anions in the melt. The channel's gap, which the barrier for electrons subtracts, is unchecked, as are the density, the permittivity and the bonds.", "properties": {}}, "caveats": ["The barriers rest on the dipoles of the film's faces, which the potential and the assumed amount of hydrogen set, and the standard errors leave that out. The potential feels no long-range field, and nothing keeps a film unpolarised. So a stack's barriers are for the film's middle, between faces whose own can differ by 2 eV. An insulator that is grown on a sheet may meet it quite differently, and its screening of the sheet's gap isn't included.", "A stack has a gap if r²SCAN gives it over 0.3 eV at its one k-point. The others are averaged in, and the mean is unsound if they are the majority.", "By our own rule, a cell is partly crystallised if its cations' strongest Bragg peak is over half a perfect crystal's. Glassy ones have 0.15 to 0.4 of it, and some lie between.", "The hybrid's gaps of these glasses can miss those of real films by about 2 eV either way. Silica's is 9.9 eV against a measured 8.9 (Afanas'ev and Stesmans, 2000).", "The quick quench leaves defects in some films, such as molecules of water, or silicon with under four anions."], "against_photoemission": "This very pair wasn't compared. In the check's SiO₂ on monolayer WS₂, the barrier for holes is 0.97 eV above one group's measured value. In the check's SiO₂ on multilayer WS₂, the insulator's conduction edge over the channel's valence edge is 0.59 eV above one group's measured value, and the barrier for holes is 0.85 eV above one group's measured value. This design may miss by another amount.", "this_stack": {"electron_barrier_ev": 1.898, "hole_barrier_ev": 4.206, "r2scan_gap_at_one_k_point_ev": 2.479}, "mean_of_all_stacks": {"electron_barrier_ev": 2.302, "hole_barrier_ev": 3.799, "percent_with_a_gap": 100.0}, "partly_crystallised": false, "strongest_bragg_peak_of_the_cations": 0.175, "closest_pair_across_without_hydrogen": {"atoms": "S–O", "angstrom": 2.94}, "hydrogens_on_no_anion": 0, "oxygens_with_two_or_more_hydrogens": 0, "silicons_with_under_four_anions": 0, "quench_ps": 13.8, "structure_from_learned_potential": {"lattice_angstrom": [[10.97, 0.0, 0.0], [-5.485, 9.5, 0.0], [0.0, 0.0, 27.081]], "sites_fractional": [["W", 0.1708, 0.6601, 0.0581], ["S", 0.8382, 0.3265, 0.0007], ["S", 0.8377, 0.3276, 0.1156], ["W", 0.3373, 0.9932, 0.0583], ["S", 0.0045, 0.6606, 0.0005], ["S", 0.0039, 0.6601, 0.1156], ["W", 0.1703, 0.16, 0.0585], ["S", 0.8375, 0.8266, 0.0005], ["S", 0.8371, 0.8268, 0.1157], ["W", 0.337, 0.4932, 0.0579], ["S", 0.0039, 0.1601, 0.0006], ["S", 0.0031, 0.1599, 0.1161], ["W", 0.5038, 0.8259, 0.0577], ["S", 0.17, 0.4932, 0.0004], ["S", 0.1709, 0.494, 0.1158], ["W", 0.5038, 0.3266, 0.0579], ["S", 0.171, 0.9937, 0.0008], ["S", 0.1707, 0.9934, 0.1161], ["W", 0.6702, 0.6598, 0.058], ["S", 0.3367, 0.3259, 0.0006], ["S", 0.3378, 0.3271, 0.1158], ["W", 0.8373, 0.9933, 0.0582], ["S", 0.504, 0.6592, 1.0], ["S", 0.5039, 0.66, 0.1155], ["W", 0.6716, 0.1597, 0.0582], ["S", 0.3369, 0.827, 0.0005], ["S", 0.3379, 0.8265, 0.1156], ["W", 0.8376, 0.4934, 0.0579], ["S", 0.5048, 0.1587, 0.0011], ["S", 0.5056, 0.1616, 0.1153], ["W", 0.0044, 0.8271, 0.0583], ["S", 0.6707, 0.493, 0.0004], ["S", 0.6706, 0.4935, 0.1156], ["W", 0.0043, 0.3266, 0.0584], ["S", 0.6712, 0.9935, 0.0003], ["S", 0.6698, 0.992, 0.1153], ["O", 0.9819, 0.1139, 0.2462], ["O", 0.8199, 0.339, 0.7641], ["O", 0.4626, 0.6108, 0.5462], ["O", 0.7118, 0.5785, 0.4993], ["Zr", 0.3078, 0.8391, 0.367], ["Si", 0.8265, 0.0917, 0.2589], ["O", 0.845, 0.8707, 0.6508], ["O", 0.3933, 0.7809, 0.4308], ["Si", 0.6807, 0.0423, 0.5723], ["O", 0.1926, 0.3566, 0.3916], ["Si", 0.0946, 0.5121, 0.4938], ["O", 0.5439, 0.293, 0.5475], ["Si", 0.0987, 0.2406, 0.7157], ["Si", 0.3596, 0.0577, 0.7185], ["Zr", 0.5902, 0.9345, 0.4395], ["O", 0.9539, 0.4773, 0.3589], ["Zr", 0.2328, 0.9784, 0.8256], ["O", 0.2277, 0.3535, 0.8662], ["Si", 0.1228, 0.3466, 0.8217], ["O", 0.8231, 0.1671, 0.4306], ["O", 0.6721, 0.689, 0.2233], ["O", 0.663, 0.9114, 0.7237], ["Zr", 0.19, 0.1764, 0.3842], ["O", 0.5834, 0.2819, 0.8192], ["O", 0.6916, 0.7094, 0.3212], ["Zr", 0.3103, 0.5623, 0.4039], ["O", 0.882, 0.5769, 0.4351], ["O", 0.1615, 0.2958, 0.7698], ["O", 0.9704, 0.7293, 0.6862], ["O", 0.1019, 0.6339, 0.5288], ["Si", 0.6212, 0.3596, 0.875], ["O", 0.2026, 0.319, 0.67], ["O", 0.3788, 0.7396, 0.7964], ["Si", 0.88, 0.1884, 0.4889], ["O", 0.5873, 0.1023, 0.5955], ["O", 0.5027, 0.2389, 0.4553], ["O", 0.2863, 0.6579, 0.3469], ["Si", 0.0484, 0.6951, 0.5741], ["O", 0.1078, 0.1083, 0.6006], ["O", 0.3764, 0.2891, 0.6166], ["O", 0.7951, 0.6052, 0.7836], ["Si", 0.8542, 0.3217, 0.7085], ["O", 0.1267, 0.0669, 0.4426], ["O", 0.9209, 0.855, 0.2663], ["Zr", 0.8171, 0.0182, 0.6766], ["O", 0.6549, 0.0332, 0.8245], ["O", 0.314, 0.9355, 0.305], ["O", 0.9605, 0.2583, 0.7073], ["O", 0.6567, 0.8778, 0.3823], ["O", 0.4111, 0.0243, 0.2171], ["O", 0.287, 0.9557, 0.8944], ["O", 0.35, 0.9783, 0.7696], ["O", 0.6536, 0.2792, 0.3735], ["O", 0.1068, 0.6562, 0.6236], ["Si", 0.6556, 0.583, 0.8118], ["Si", 0.5901, 0.1558, 0.6506], ["Zr", 0.5826, 0.8523, 0.7895], ["O", 0.2742, 0.6732, 0.8876], ["O", 0.7201, 0.0995, 0.5143], ["O", 0.8286, 0.1733, 0.3094], ["Zr", 0.9947, 0.7194, 0.7664], ["Zr", 0.0452, 0.9304, 0.6482], ["Si", 0.5001, 0.1891, 0.3989], ["O", 0.3767, 0.1947, 0.3696], ["Si", 0.0264, 0.6162, 0.6763], ["O", 0.3806, 0.369, 0.4987], ["O", 0.1003, 0.6313, 0.7285], ["O", 0.1875, 0.0431, 0.2498], ["Si", 0.0425, 0.0212, 0.2734], ["Si", 0.4254, 0.2461, 0.505], ["O", 0.9556, 0.8113, 0.4882], ["O", 0.4396, 0.227, 0.7318], ["O", 0.4784, 0.0287, 0.4013], ["O", 0.7445, 0.3281, 0.8895], ["O", 0.6067, 0.3086, 0.645], ["O", 0.7737, 0.7311, 0.4135], ["O", 0.1433, 0.5015, 0.8146], ["O", 0.7757, 0.1517, 0.2134], ["O", 0.9678, 0.1163, 0.5054], ["O", 0.4571, 0.0359, 0.6791], ["O", 0.6471, 0.7241, 0.8146], ["Zr", 0.7747, 0.2352, 0.8284], ["O", 0.0621, 0.0634, 0.3307], ["Si", 0.2365, 0.6659, 0.8286], ["O", 0.0179, 0.0727, 0.7041], ["O", 0.2866, 0.1032, 0.5202], ["O", 0.0478, 0.9047, 0.7925], ["O", 0.5027, 0.5996, 0.3929], ["Si", 0.4564, 0.2891, 0.7869], ["Si", 0.6012, 0.7635, 0.5403], ["O", 0.6198, 0.5196, 0.5962], ["Si", 0.831, 0.6803, 0.4591], ["Si", 0.2219, 0.2694, 0.6153], ["O", 0.2255, 0.3797, 0.5741], ["O", 0.8996, 0.4522, 0.6721], ["Si", 0.332, 0.4635, 0.5294], ["Si", 0.7419, 0.6181, 0.558], ["O", 0.878, 0.6087, 0.5744], ["Zr", 0.8271, 0.2749, 0.3674], ["O", 0.2118, 0.0021, 0.6919], ["O", 0.7212, 0.9228, 0.2658], ["O", 0.1064, 0.5585, 0.4358], ["O", 0.2417, 0.5052, 0.4912], ["Si", 0.0092, 0.6, 0.4], ["Zr", 0.0768, 0.0097, 0.5134], ["Si", 0.7505, 0.7921, 0.2697], ["O", 0.6274, 0.8161, 0.4839], ["O", 0.4807, 0.2808, 0.9094], ["O", 0.9588, 0.2447, 0.8353], ["Si", 0.2673, 0.9499, 0.25], ["O", 0.5746, 0.8739, 0.5706], ["O", 0.6605, 0.5219, 0.8671], ["O", 0.1412, 0.7415, 0.8213], ["O", 0.8132, 0.084, 0.6066], ["O", 0.1062, 0.7601, 0.3831], ["O", 0.1604, 0.7984, 0.2242], ["O", 0.9599, 0.357, 0.502], ["O", 0.7241, 0.1798, 0.6834], ["Si", 0.5371, 0.3522, 0.6015], ["O", 0.0896, 0.8599, 0.5783], ["Si", 0.6556, 0.7278, 0.3777], ["O", 0.5115, 0.4566, 0.7857], ["O", 0.3168, 0.1878, 0.8182], ["O", 0.7414, 0.766, 0.561], ["H", 0.3987, 0.9831, 0.1847], ["H", 0.6788, 0.1292, 0.2146], ["H", 0.6736, 0.6027, 0.2201], ["H", 0.0622, 0.7637, 0.2306], ["H", 0.2441, 0.4259, 0.8899], ["H", 0.3568, 0.038, 0.9118], ["H", 0.2869, 0.7578, 0.9035], ["H", 0.4043, 0.2942, 0.8983]]}, "structure_after_r2scan": {"lattice_angstrom": [[10.97, 0.0, 0.0], [-5.485, 9.5, 0.0], [0.0, 0.0, 27.081]], "sites_fractional": [["W", 0.1905, 0.651, 0.0576], ["S", 0.858, 0.3172, 0.9996], ["S", 0.8578, 0.3187, 0.1155], ["W", 0.3566, 0.9836, 0.0577], ["S", 0.0241, 0.6513, 0.9994], ["S", 0.0232, 0.6504, 0.1153], ["W", 0.19, 0.1512, 0.058], ["S", 0.8574, 0.8176, 0.9995], ["S", 0.8572, 0.8174, 0.1156], ["W", 0.3569, 0.4847, 0.0579], ["S", 0.024, 0.1512, 0.9998], ["S", 0.0231, 0.1507, 0.1159], ["W", 0.5239, 0.8175, 0.0573], ["S", 0.1903, 0.484, 0.9998], ["S", 0.1905, 0.4848, 0.1158], ["W", 0.5238, 0.3182, 0.0574], ["S", 0.1903, 0.9852, 1.0], ["S", 0.1902, 0.9845, 0.1156], ["W", 0.6906, 0.6509, 0.0574], ["S", 0.3558, 0.318, 0.0003], ["S", 0.3575, 0.3181, 0.1158], ["W", 0.8573, 0.984, 0.0576], ["S", 0.5235, 0.6504, 0.9994], ["S", 0.5241, 0.6514, 0.1154], ["W", 0.6921, 0.1507, 0.0578], ["S", 0.3569, 0.8177, 0.9996], ["S", 0.3577, 0.8174, 0.1155], ["W", 0.8572, 0.4841, 0.0572], ["S", 0.5249, 0.15, 0.0004], ["S", 0.5248, 0.1517, 0.1148], ["W", 0.0238, 0.8177, 0.0576], ["S", 0.6903, 0.4841, 0.9994], ["S", 0.6908, 0.4844, 0.1153], ["W", 0.024, 0.3178, 0.0579], ["S", 0.6911, 0.9843, 0.9994], ["S", 0.6902, 0.9828, 0.1154], ["O", 0.971, 0.1146, 0.2474], ["O", 0.8169, 0.3421, 0.7644], ["O", 0.456, 0.6125, 0.5473], ["O", 0.7058, 0.5809, 0.4993], ["Zr", 0.303, 0.8422, 0.3655], ["Si", 0.8143, 0.0887, 0.2604], ["O", 0.8368, 0.8726, 0.651], ["O", 0.3853, 0.7814, 0.4303], ["Si", 0.6766, 0.0452, 0.5735], ["O", 0.1847, 0.3587, 0.3923], ["Si", 0.0894, 0.5146, 0.4934], ["O", 0.5402, 0.2959, 0.5477], ["Si", 0.0935, 0.2405, 0.7151], ["Si", 0.3512, 0.0567, 0.7191], ["Zr", 0.5822, 0.9359, 0.4396], ["O", 0.9483, 0.4813, 0.3582], ["Zr", 0.2268, 0.9764, 0.8268], ["O", 0.2257, 0.3615, 0.8642], ["Si", 0.1176, 0.3462, 0.8202], ["O", 0.8161, 0.1689, 0.4314], ["O", 0.6793, 0.6822, 0.2247], ["O", 0.6567, 0.9124, 0.7247], ["Zr", 0.1835, 0.1783, 0.3843], ["O", 0.5796, 0.2821, 0.8188], ["O", 0.6838, 0.7081, 0.3222], ["Zr", 0.3044, 0.5657, 0.4034], ["O", 0.8775, 0.5802, 0.4355], ["O", 0.1596, 0.2957, 0.7686], ["O", 0.9621, 0.7287, 0.6842], ["O", 0.0965, 0.6377, 0.5276], ["Si", 0.6198, 0.3589, 0.8749], ["O", 0.1947, 0.319, 0.6688], ["O", 0.3684, 0.7371, 0.7957], ["Si", 0.8739, 0.1906, 0.4893], ["O", 0.5817, 0.1039, 0.5965], ["O", 0.4964, 0.2412, 0.4555], ["O", 0.2818, 0.6601, 0.3461], ["Si", 0.0429, 0.6971, 0.5735], ["O", 0.1011, 0.1082, 0.5997], ["O", 0.3698, 0.2907, 0.6153], ["O", 0.7876, 0.6077, 0.7833], ["Si", 0.8499, 0.3235, 0.7088], ["O", 0.1242, 0.072, 0.4436], ["O", 0.9147, 0.8568, 0.267], ["Zr", 0.8101, 0.02, 0.6778], ["O", 0.647, 0.032, 0.8249], ["O", 0.3097, 0.9415, 0.3048], ["O", 0.9542, 0.2572, 0.7077], ["O", 0.6496, 0.8787, 0.3832], ["O", 0.4303, 0.076, 0.2257], ["O", 0.2917, 0.9466, 0.8924], ["O", 0.3409, 0.976, 0.7699], ["O", 0.6486, 0.2814, 0.3742], ["O", 0.1019, 0.6569, 0.6225], ["Si", 0.6476, 0.5819, 0.8124], ["Si", 0.5834, 0.1576, 0.6515], ["Zr", 0.5728, 0.8504, 0.7902], ["O", 0.2592, 0.6582, 0.8858], ["O", 0.7156, 0.103, 0.5157], ["O", 0.8191, 0.1691, 0.3118], ["Zr", 0.9877, 0.7203, 0.7661], ["Zr", 0.0368, 0.9299, 0.6482], ["Si", 0.4943, 0.1914, 0.3991], ["O", 0.3708, 0.1975, 0.3697], ["Si", 0.0225, 0.6189, 0.6755], ["O", 0.376, 0.3718, 0.4993], ["O", 0.0994, 0.6392, 0.7272], ["O", 0.1801, 0.0493, 0.2503], ["Si", 0.0335, 0.0227, 0.2738], ["Si", 0.4205, 0.2485, 0.5054], ["O", 0.9508, 0.8141, 0.4886], ["O", 0.4295, 0.2256, 0.7325], ["O", 0.4708, 0.0304, 0.4018], ["O", 0.7472, 0.3316, 0.8878], ["O", 0.5992, 0.3101, 0.6457], ["O", 0.7685, 0.7352, 0.4144], ["O", 0.1295, 0.4972, 0.8108], ["O", 0.7589, 0.1481, 0.2166], ["O", 0.9624, 0.1187, 0.5056], ["O", 0.4509, 0.0371, 0.6798], ["O", 0.6377, 0.7229, 0.8158], ["Zr", 0.7727, 0.2342, 0.8283], ["O", 0.0544, 0.0642, 0.3315], ["Si", 0.2242, 0.6601, 0.8271], ["O", 0.0125, 0.0725, 0.7037], ["O", 0.2824, 0.1052, 0.5209], ["O", 0.0428, 0.905, 0.7919], ["O", 0.4964, 0.5996, 0.394], ["Si", 0.4501, 0.2879, 0.7879], ["Si", 0.595, 0.7654, 0.5412], ["O", 0.6148, 0.5218, 0.5966], ["Si", 0.8263, 0.6834, 0.4594], ["Si", 0.2145, 0.2694, 0.6143], ["O", 0.217, 0.38, 0.5733], ["O", 0.8975, 0.4536, 0.6719], ["Si", 0.3261, 0.466, 0.5295], ["Si", 0.7363, 0.6198, 0.5579], ["O", 0.8723, 0.6098, 0.574], ["Zr", 0.8229, 0.2782, 0.3679], ["O", 0.2047, 0.0006, 0.6914], ["O", 0.7124, 0.9197, 0.268], ["O", 0.0998, 0.5589, 0.4352], ["O", 0.2369, 0.5086, 0.4911], ["Si", 0.0035, 0.6026, 0.3997], ["Zr", 0.0721, 0.0128, 0.5138], ["Si", 0.7449, 0.7901, 0.2705], ["O", 0.6185, 0.8187, 0.4849], ["O", 0.4832, 0.2733, 0.9101], ["O", 0.9543, 0.2378, 0.8332], ["Si", 0.2763, 0.9731, 0.2496], ["O", 0.5713, 0.8765, 0.5725], ["O", 0.6542, 0.5197, 0.8672], ["O", 0.1308, 0.7379, 0.8209], ["O", 0.8098, 0.0883, 0.6076], ["O", 0.1027, 0.7632, 0.3835], ["O", 0.194, 0.8279, 0.2179], ["O", 0.9553, 0.3597, 0.5024], ["O", 0.718, 0.1822, 0.6841], ["Si", 0.5316, 0.3543, 0.6017], ["O", 0.0827, 0.8613, 0.5783], ["Si", 0.649, 0.7288, 0.3784], ["O", 0.5039, 0.4553, 0.7863], ["O", 0.3119, 0.1854, 0.8197], ["O", 0.7359, 0.7678, 0.5611], ["H", 0.4352, 0.1053, 0.1917], ["H", 0.6626, 0.1279, 0.2187], ["H", 0.5794, 0.6201, 0.2228], ["H", 0.0929, 0.7799, 0.2174], ["H", 0.2428, 0.4364, 0.887], ["H", 0.3619, 0.0261, 0.911], ["H", 0.278, 0.743, 0.9033], ["H", 0.4053, 0.2881, 0.9027]]}, "definitions": "The barrier for holes is the channel's valence edge less the insulator's, and that for electrons is the insulator's conduction edge less the channel's. By our own rule, the glass's valence edge passes over one filled level for every 20 anions, which in oxides usually puts it 0.2 to 0.7 eV under the highest, and with nitrogen can put it further. Its conduction edge passes over up to as many empty levels that are spread over fewer than ten atoms.", "run_times": ["r²SCAN and HSE06 on the channel in our DFT code, 2 runs (3 to 12 atoms): 22 to 28 s each on 16 vCPUs (AMD EPYC, Intel Xeon).", "melt, quench and vibrations of the glass with PET-MAD, 6 runs (111 atoms): 1,100 to 2,789 s each on 4 vCPUs (AMD EPYC, Intel Xeon).", "r²SCAN relaxation of the glass in our DFT code, 6 runs (111 atoms): 137 to 367 s each on 16 vCPUs (AMD EPYC, Intel Xeon).", "levels of the glass in our DFT code, once with HSE06 and twice with dielectric-dependent PBE0, 6 runs (111 atoms): 236 to 490 s each on 16 vCPUs (AMD EPYC, Intel Xeon).", "melt and quench of the film with PET-MAD, 16 runs (132 atoms): 725 to 1,643 s each on 4 vCPUs (AMD EPYC, Intel Xeon).", "relaxation of the sheet on the film with PET-MAD and D3, 16 runs (168 atoms): 282 to 902 s each on 4 vCPUs (AMD EPYC, Intel Xeon).", "r²SCAN+rVV10 relaxation of the stack in our DFT code, 16 runs (168 atoms): 51 to 141 s each on 16 vCPUs (AMD EPYC, Intel Xeon)."]}